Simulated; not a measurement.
{"formula": "Pb3O4", "space_group": "Pbam", "property": "shifts of the vibrations at Γ with pressure", "method": {"name": "harmonic modes at Γ, from force constants by perturbation theory in r²SCAN, in cells with 2% less and more volume, with the shape and atoms relaxed", "program": "The DFT code, with our own scripts for the modes and their slopes", "known_error": "In our tests on 14 insulators without moments, half of 62 measured slopes, all under 10 cm⁻¹ per GPa, were met within 0.4, and nine in ten within 1.1."}, "notes": ["A Grüneisen parameter is −d ln ν/d ln V, and a slope is that times the frequency over the bulk modulus, both at zero pressure and 0 K.", "Under 50 cm⁻¹ neither a Grüneisen parameter nor a slope counts as a value, since a small error in the forces can change them much.", "In our tests, two codes' Grüneisen parameters differed by up to 0.15 for lines above 170 cm⁻¹, and mostly by up to 0.4 for those from 90 to 150, and none under 90 was compared. For a line near 90 cm⁻¹ that pressure softens fast, they were −5.9 and −4.4.", "Polar modes are taken at their transverse frequencies.", "The vibrations are calculated without spin–orbit coupling, which can shift them with such heavy atoms.", "The remaining notes are on the crystal's structure and ground state.", "The gap in r²SCAN is typically 20 to 30% too narrow, by our tests."], "caution": "The crystal's structure or ground state is in some doubt; see the notes after the results.", "structure": {"cell": {"a": 6.951, "b": 9.947, "c": 3.449}, "sites": [["Pb", "2a", 0, 0, 0], ["Pb", "4h", 0.0069, 0.3099, 0.5], ["O", "4g", 0.1494, 0.1907, 0], ["O", "4h", 0.1561, 0.9078, 0.5]], "relaxed_in": "r²SCAN", "starting_structure": "a calculated one from the Materials Project"}, "values": {"highest_mode_slope_cm-1_per_GPa": 3.7, "highest_mode_gruneisen_parameter": 0.28, "least_gruneisen_parameter_of_modes_from_50_cm-1": -1.03, "modes": [{"frequency_cm-1": 31, "symmetry": "Ag", "allowed_in": "Raman", "gruneisen_parameter": null, "slope_cm-1_per_GPa": null, "kinetic_energy_and_motion": "Pb 98%"}, {"frequency_cm-1": 38, "symmetry": "Au", "allowed_in": "neither Raman nor infrared", "gruneisen_parameter": null, "slope_cm-1_per_GPa": null, "kinetic_energy_and_motion": "Pb 95%"}, {"frequency_cm-1": 46, "symmetry": "B3u", "allowed_in": "infrared", "gruneisen_parameter": null, "slope_cm-1_per_GPa": null, "kinetic_energy_and_motion": "Pb 95%"}, {"frequency_cm-1": 48, "symmetry": "B2g", "allowed_in": "Raman", "gruneisen_parameter": null, "slope_cm-1_per_GPa": null, "kinetic_energy_and_motion": "Pb 96%"}, {"frequency_cm-1": 49, "symmetry": "B3g", "allowed_in": "Raman", "gruneisen_parameter": null, "slope_cm-1_per_GPa": null, "kinetic_energy_and_motion": "Pb 98%"}, {"frequency_cm-1": 64, "symmetry": "B3u", "allowed_in": "infrared", "gruneisen_parameter": 1.2, "slope_cm-1_per_GPa": 2.1, "kinetic_energy_and_motion": "Pb 89%"}, {"frequency_cm-1": 68, "symmetry": "B2u", "allowed_in": "infrared", "gruneisen_parameter": 0.6, "slope_cm-1_per_GPa": 1.1, "kinetic_energy_and_motion": "Pb 94%"}, {"frequency_cm-1": 80, "symmetry": "Au", "allowed_in": "neither Raman nor infrared", "gruneisen_parameter": -0.1, "slope_cm-1_per_GPa": -0.1, "kinetic_energy_and_motion": "Pb 95%"}, {"frequency_cm-1": 83, "symmetry": "B1u", "allowed_in": "infrared", "gruneisen_parameter": -0.2, "slope_cm-1_per_GPa": -0.4, "kinetic_energy_and_motion": "Pb 96%"}, {"frequency_cm-1": 85, "symmetry": "B1g", "allowed_in": "Raman", "gruneisen_parameter": 1.9, "slope_cm-1_per_GPa": 4.1, "kinetic_energy_and_motion": "Pb 97%"}, {"frequency_cm-1": 91, "symmetry": "B2u", "allowed_in": "infrared", "gruneisen_parameter": 2.7, "slope_cm-1_per_GPa": 6.4, "kinetic_energy_and_motion": "Pb 89%"}, {"frequency_cm-1": 94, "symmetry": "Ag", "allowed_in": "Raman", "gruneisen_parameter": 1.7, "slope_cm-1_per_GPa": 4.1, "kinetic_energy_and_motion": "Pb 93%"}, {"frequency_cm-1": 100, "symmetry": "B1g", "allowed_in": "Raman", "gruneisen_parameter": 1.3, "slope_cm-1_per_GPa": 3.3, "kinetic_energy_and_motion": "Pb 94%"}, {"frequency_cm-1": 155, "symmetry": "B3u", "allowed_in": "infrared", "gruneisen_parameter": 0.4, "slope_cm-1_per_GPa": 1.6, "kinetic_energy_and_motion": "Pb 92%"}, {"frequency_cm-1": 155, "symmetry": "B2u", "allowed_in": "infrared", "gruneisen_parameter": 0.3, "slope_cm-1_per_GPa": 1.1, "kinetic_energy_and_motion": "Pb 86%"}, {"frequency_cm-1": 216, "symmetry": "Ag", "allowed_in": "Raman", "gruneisen_parameter": -0.55, "slope_cm-1_per_GPa": -3.1, "kinetic_energy_and_motion": "O 95%"}, {"frequency_cm-1": 263, "symmetry": "B1g", "allowed_in": "Raman", "gruneisen_parameter": -0.11, "slope_cm-1_per_GPa": -0.8, "kinetic_energy_and_motion": "O 98%; stretches Pb–O"}, {"frequency_cm-1": 265, "symmetry": "B1u", "allowed_in": "infrared", "gruneisen_parameter": -0.74, "slope_cm-1_per_GPa": -5.1, "kinetic_energy_and_motion": "O 91%; stretches Pb–O"}, {"frequency_cm-1": 266, "symmetry": "B2g", "allowed_in": "Raman", "gruneisen_parameter": -0.47, "slope_cm-1_per_GPa": -3.2, "kinetic_energy_and_motion": "O 97%; stretches Pb–O"}, {"frequency_cm-1": 278, "symmetry": "B2u", "allowed_in": "infrared", "gruneisen_parameter": 0.22, "slope_cm-1_per_GPa": 1.6, "kinetic_energy_and_motion": "O 82%, Pb 18%; stretches Pb–O"}, {"frequency_cm-1": 294, "symmetry": "B3u", "allowed_in": "infrared", "gruneisen_parameter": 0.19, "slope_cm-1_per_GPa": 1.5, "kinetic_energy_and_motion": "O 84%, Pb 16%; stretches Pb–O"}, {"frequency_cm-1": 299, "symmetry": "B3g", "allowed_in": "Raman", "gruneisen_parameter": 0.78, "slope_cm-1_per_GPa": 6.0, "kinetic_energy_and_motion": "O 99%; stretches Pb–O"}, {"frequency_cm-1": 301, "symmetry": "B3u", "allowed_in": "infrared", "gruneisen_parameter": -1.03, "slope_cm-1_per_GPa": -8.0, "kinetic_energy_and_motion": "O 96%"}, {"frequency_cm-1": 306, "symmetry": "Au", "allowed_in": "neither Raman nor infrared", "gruneisen_parameter": 0.33, "slope_cm-1_per_GPa": 2.6, "kinetic_energy_and_motion": "O 94%; stretches Pb–O"}, {"frequency_cm-1": 320, "symmetry": "Ag", "allowed_in": "Raman", "gruneisen_parameter": -0.74, "slope_cm-1_per_GPa": -6.1, "kinetic_energy_and_motion": "O 97%"}, {"frequency_cm-1": 326, "symmetry": "B2g", "allowed_in": "Raman", "gruneisen_parameter": 0.12, "slope_cm-1_per_GPa": 1.0, "kinetic_energy_and_motion": "O 100%; stretches Pb–O"}, {"frequency_cm-1": 333, "symmetry": "B3g", "allowed_in": "Raman", "gruneisen_parameter": -0.1, "slope_cm-1_per_GPa": -0.8, "kinetic_energy_and_motion": "O 99%; stretches Pb–O"}, {"frequency_cm-1": 350, "symmetry": "B2u", "allowed_in": "infrared", "gruneisen_parameter": 0.21, "slope_cm-1_per_GPa": 1.9, "kinetic_energy_and_motion": "O 85%; stretches Pb–O"}, {"frequency_cm-1": 372, "symmetry": "B1u", "allowed_in": "infrared", "gruneisen_parameter": 0.32, "slope_cm-1_per_GPa": 3.1, "kinetic_energy_and_motion": "O 97%; stretches Pb–O"}, {"frequency_cm-1": 376, "symmetry": "Au", "allowed_in": "neither Raman nor infrared", "gruneisen_parameter": 0.29, "slope_cm-1_per_GPa": 2.8, "kinetic_energy_and_motion": "O 97%; stretches Pb–O"}, {"frequency_cm-1": 379, "symmetry": "Ag", "allowed_in": "Raman", "gruneisen_parameter": 0.32, "slope_cm-1_per_GPa": 3.1, "kinetic_energy_and_motion": "O 100%; stretches Pb–O"}, {"frequency_cm-1": 380, "symmetry": "B3u", "allowed_in": "infrared", "gruneisen_parameter": 0.52, "slope_cm-1_per_GPa": 5.0, "kinetic_energy_and_motion": "O 95%; stretches Pb–O"}, {"frequency_cm-1": 383, "symmetry": "B2u", "allowed_in": "infrared", "gruneisen_parameter": 0.33, "slope_cm-1_per_GPa": 3.3, "kinetic_energy_and_motion": "O 96%; stretches Pb–O"}, {"frequency_cm-1": 391, "symmetry": "B1g", "allowed_in": "Raman", "gruneisen_parameter": 0.64, "slope_cm-1_per_GPa": 6.4, "kinetic_energy_and_motion": "O 97%"}, {"frequency_cm-1": 445, "symmetry": "B1g", "allowed_in": "Raman", "gruneisen_parameter": 0.36, "slope_cm-1_per_GPa": 4.2, "kinetic_energy_and_motion": "O 98%; stretches Pb–O"}, {"frequency_cm-1": 462, "symmetry": "B2u", "allowed_in": "infrared", "gruneisen_parameter": 0.41, "slope_cm-1_per_GPa": 4.8, "kinetic_energy_and_motion": "O 96%; stretches Pb–O"}, {"frequency_cm-1": 497, "symmetry": "B3u", "allowed_in": "infrared", "gruneisen_parameter": 0.35, "slope_cm-1_per_GPa": 4.5, "kinetic_energy_and_motion": "O 92%; stretches Pb–O"}, {"frequency_cm-1": 515, "symmetry": "Ag", "allowed_in": "Raman", "gruneisen_parameter": 0.36, "slope_cm-1_per_GPa": 4.7, "kinetic_energy_and_motion": "O 99%; stretches Pb–O"}, {"frequency_cm-1": 516, "symmetry": "B1g", "allowed_in": "Raman", "gruneisen_parameter": 0.28, "slope_cm-1_per_GPa": 3.7, "kinetic_energy_and_motion": "O 98%; stretches Pb–O"}], "bulk_modulus_GPa": 39, "percent_change_of_axes_for_1_percent_of_volume": {"a": 0.62, "b": 0.24, "c": 0.14}}, "ground_state": {"method": "r²SCAN", "program": "dft", "energy_above_hull_meV_per_atom": 35, "magnetic_order": "none"}, "notes_on_the_results": {"notes": ["A separate calculation of its harmonic spectrum, by frozen waves, found no imaginary mode at its own wavevectors.", "The remaining notes are on the crystal's structure and ground state.", "The crystal lies 35 meV per atom above another structure of this formula, a measured one (COD 9012124) in space group P4_2/mbc."]}, "run_times": {"this_property": ["r²SCAN relaxation in a fixed cell, 8 runs (14 atoms, 162 k-points): from 9 s (2 steps) to 19 s (6 steps) on 16 vCPUs (AMD EPYC), summing to 1.8 min.", "r²SCAN DFPT Γ-point phonons with their ground state, 3 runs (14 atoms, 60 k-points): 26 to 31 s each on 16 vCPUs (AMD EPYC), summing to 84 s.", "Together these used 50 vCPU-minutes."]}}